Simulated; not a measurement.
{"series": "on several surfaces: PCl₃ binds at X–H and loses Cl as HCl", "what_changes": "the surface", "about": "These values are gathered from the members' own records, and the series may have further members that aren't given here. A pair of members is compared in the methods that have both. The methods disagree on it if two put it in opposite orders, each by more than any stated margin, and it's otherwise too close to tell if one is within that margin. Signs are counted likewise. A percentage is null where the mean size is within the margin. Agreement between methods doesn't show that they're right.", "quantities": [{"quantity": "the barrier from the lowest earlier minimum on the surface to the saddle, in eV", "methods_and_checks": [{"for": ["Si(100)-(2×1), with one H on each dimer atom"], "about": "Plane-wave PAW DFT on slabs in VASP 6.6.1, with no zero-point terms. A learned potential proposed the structures, r²SCAN+rVV10 converged them, and any other method is a single point on those. This sort of step hasn't been checked against measurements. Where 17 of our saddles' energies from the gas were set against experiments, mostly for small molecules on silicon and metals, r²SCAN+rVV10 was off by 0.38 eV on average (70% of their mean size), and too low in 16. On the same structures the error was 0.30 eV (55%) in rev-vdW-DF2, 0.28 eV (51%) in RPBE. These checks, and any counts of repeated searches, are from calculations in our DFT code, another code. On our DFT code's structures for 81 cases, VASP's barriers and energies differed from that code's by a mean 0.016 eV in r²SCAN+rVV10 (1.4% of their mean size), by 0.009 eV or less in HSE06-D3(BJ) and RPBE (under 1%), and by 0.031 eV in rev-vdW-DF2 (3%). In the 38 quickest of 64 cases that were repeated whole, r²SCAN+rVV10's values differed by a median 0.013 eV (1%). But three of those searches ended with another path or site, and had values up to fourfold, or 1.5 eV, apart. RPBE has no dispersion term, so can put a state that dispersion binds, as it does a large adsorbed molecule, far too high. The methods' agreement is therefore also counted without it. A value “on a cluster” is a hybrid's on the slab, corrected to the named method on a cluster that is cut from it, and so isn't independent of that hybrid's."}, {"for": ["hydroxylated monoclinic HfO₂(-111), with 2.3 terminal OH and 2.3 bridging OH per nm²", "hydroxylated α-Al₂O₃(0001), with 15.3 bridging OH per nm²"], "about": "Plane-wave PAW DFT on slabs in VASP 6.6.1, with no zero-point terms. A learned potential proposed the structures, r²SCAN+rVV10 converged them, and any other method is a single point on those. This sort of step missed our check against measurements. Against 4 measured apparent activation energies, of silanes with silica's OH and of water with Al–CH₃, with zero-point terms added, r²SCAN+rVV10 was off by 0.27 eV on average (31% of their mean size), and too low in 2. On the same structures the error was 0.26 eV (30%) in HSE06-D3(BJ), 0.28 eV (33%) in rev-vdW-DF2, 0.48 eV (56%) in RPBE. Of 5 differences over 0.3 eV between those cases, r²SCAN+rVV10 had the right sign in 3, and was off by 0.45 eV (55%) on average. One reference was measured in supercritical CO₂, and one is our slope through two measured rates. No barrier of a metal precursor, or on a nitride, was checked. As a rough test of energies, one molecule's ligand exchanges in r²SCAN+rVV10 released this share of a whole cycle's measured heat, which includes the film's condensation: 72% for Al₂O₃. These checks, and any counts of repeated searches, are from calculations in our DFT code, another code. On our DFT code's structures for 81 cases, VASP's barriers and energies differed from that code's by a mean 0.016 eV in r²SCAN+rVV10 (1.4% of their mean size), by 0.009 eV or less in HSE06-D3(BJ) and RPBE (under 1%), and by 0.031 eV in rev-vdW-DF2 (3%). In the 38 quickest of 64 cases that were repeated whole, r²SCAN+rVV10's values differed by a median 0.013 eV (1%). But three of those searches ended with another path or site, and had values up to fourfold, or 1.5 eV, apart. RPBE has no dispersion term, so can put a state that dispersion binds, as it does a large adsorbed molecule, far too high. The methods' agreement is therefore also counted without it."}, {"for": ["α-cristobalite SiO₂(101) with 4.9 single silanols per nm²", "β-Si₃N₄(0001) with 6.0 NH₂ and 6.0 NH per nm²"], "about": "Plane-wave PAW DFT on slabs in VASP 6.6.1, with no zero-point terms. A learned potential proposed the structures, r²SCAN+rVV10 converged them, and any other method is a single point on those. This sort of step missed our check against measurements. Against 4 measured apparent activation energies, of silanes with silica's OH and of water with Al–CH₃, with zero-point terms added, r²SCAN+rVV10 was off by 0.27 eV on average (31% of their mean size), and too low in 2. On the same structures the error was 0.26 eV (30%) in HSE06-D3(BJ), 0.28 eV (33%) in rev-vdW-DF2, 0.48 eV (56%) in RPBE. Of 5 differences over 0.3 eV between those cases, r²SCAN+rVV10 had the right sign in 3, and was off by 0.45 eV (55%) on average. One reference was measured in supercritical CO₂, and one is our slope through two measured rates. No barrier of a metal precursor, or on a nitride, was checked. As a rough test of energies, one molecule's ligand exchanges in r²SCAN+rVV10 released this share of a whole cycle's measured heat, which includes the film's condensation: 72% for Al₂O₃. These checks, and any counts of repeated searches, are from calculations in our DFT code, another code. On our DFT code's structures for 81 cases, VASP's barriers and energies differed from that code's by a mean 0.016 eV in r²SCAN+rVV10 (1.4% of their mean size), by 0.009 eV or less in HSE06-D3(BJ) and RPBE (under 1%), and by 0.031 eV in rev-vdW-DF2 (3%). In the 38 quickest of 64 cases that were repeated whole, r²SCAN+rVV10's values differed by a median 0.013 eV (1%). But three of those searches ended with another path or site, and had values up to fourfold, or 1.5 eV, apart. RPBE has no dispersion term, so can put a state that dispersion binds, as it does a large adsorbed molecule, far too high. The methods' agreement is therefore also counted without it. A value “on a cluster” is a hybrid's on the slab, corrected to the named method on a cluster that is cut from it, and so isn't independent of that hybrid's."}], "members": [{"member": "Si(100)-(2×1), with one H on each dimer atom", "note": "Its own record lists a doubt.", "r²SCAN+rVV10": 1.87, "CCSD(T) on a cluster": 2.31, "HSE06-D3(BJ)": 1.97, "rev-vdW-DF2": 1.62, "RPBE": 1.96, "ωB97M-V on a cluster": 2.39}, {"member": "hydroxylated monoclinic HfO₂(-111), with 2.3 terminal OH and 2.3 bridging OH per nm²", "note": "Only a part of the step has a saddle."}, {"member": "hydroxylated α-Al₂O₃(0001), with 15.3 bridging OH per nm²", "r²SCAN+rVV10": 0.72, "HSE06-D3(BJ)": 0.8, "rev-vdW-DF2": 0.56, "RPBE": 0.88}, {"member": "α-cristobalite SiO₂(101) with 4.9 single silanols per nm²", "r²SCAN+rVV10": 1.19, "CCSD(T) on a cluster": 1.38, "HSE06-D3(BJ)": 1.24, "rev-vdW-DF2": 1.16, "RPBE": 1.37, "ωB97M-V on a cluster": 1.24}, {"member": "β-Si₃N₄(0001) with 6.0 NH₂ and 6.0 NH per nm²", "r²SCAN+rVV10": 0.67, "CCSD(T) on a cluster": 0.65, "HSE06-D3(BJ)": 0.6, "rev-vdW-DF2": 0.7, "RPBE": 0.91, "ωB97M-V on a cluster": 0.68}], "agreement": {"margin": 0.03, "all methods but CCSD(T) on a cluster and RPBE and ωB97M-V on a cluster": {"on_each_member's_sign": {"agree": 4, "disagree": 0}, "on_each_pair's_order": {"agree": 5, "disagree": 1}}, "all methods": {"on_each_member's_sign": {"agree": 4, "disagree": 0}, "on_each_pair's_order": {"agree": 5, "disagree": 1}}, "HSE06-D3(BJ) against r²SCAN+rVV10": {"on_each_member's_sign": {"agree": 4, "disagree": 0}, "on_each_pair's_order": {"agree": 6, "disagree": 0}, "mean_difference": 0.04, "mean_absolute_difference_as_percent_of_the_mean_size": 6.7, "mean_absolute_difference_in_changes_between_members_as_percent_of_their_mean_size": 13.3}, "rev-vdW-DF2 against r²SCAN+rVV10": {"on_each_member's_sign": {"agree": 4, "disagree": 0}, "on_each_pair's_order": {"agree": 5, "disagree": 1}, "mean_difference": -0.103, "mean_absolute_difference_as_percent_of_the_mean_size": 10.6, "mean_absolute_difference_in_changes_between_members_as_percent_of_their_mean_size": 23.8}, "RPBE against r²SCAN+rVV10": {"on_each_member's_sign": {"agree": 4, "disagree": 0}, "on_each_pair's_order": {"agree": 5, "disagree": 0, "too_close_to_tell": 1}, "mean_difference": 0.168, "mean_absolute_difference_as_percent_of_the_mean_size": 15.1, "mean_absolute_difference_in_changes_between_members_as_percent_of_their_mean_size": 11.5}, "CCSD(T) on a cluster against r²SCAN+rVV10": {"on_each_member's_sign": {"agree": 3, "disagree": 0}, "on_each_pair's_order": {"agree": 3, "disagree": 0}, "mean_difference": 0.203, "mean_absolute_difference_as_percent_of_the_mean_size": 17.4, "mean_absolute_difference_in_changes_between_members_as_percent_of_their_mean_size": 38.3}, "ωB97M-V on a cluster against r²SCAN+rVV10": {"on_each_member's_sign": {"agree": 3, "disagree": 0}, "on_each_pair's_order": {"agree": 3, "disagree": 0}, "mean_difference": 0.193, "mean_absolute_difference_as_percent_of_the_mean_size": 15.5, "mean_absolute_difference_in_changes_between_members_as_percent_of_their_mean_size": 42.5}}}, {"quantity": "the largest rise on the whole way from the reactants to the products, any desorption included, in eV", "methods_and_checks": [{"for": ["Si(100)-(2×1), with one H on each dimer atom"], "about": "Plane-wave PAW DFT on slabs in VASP 6.6.1, with no zero-point terms. A learned potential proposed the structures, r²SCAN+rVV10 converged them, and any other method is a single point on those. This sort of step hasn't been checked against measurements. Where 17 of our saddles' energies from the gas were set against experiments, mostly for small molecules on silicon and metals, r²SCAN+rVV10 was off by 0.38 eV on average (70% of their mean size), and too low in 16. On the same structures the error was 0.30 eV (55%) in rev-vdW-DF2, 0.28 eV (51%) in RPBE. These checks, and any counts of repeated searches, are from calculations in our DFT code, another code. On our DFT code's structures for 81 cases, VASP's barriers and energies differed from that code's by a mean 0.016 eV in r²SCAN+rVV10 (1.4% of their mean size), by 0.009 eV or less in HSE06-D3(BJ) and RPBE (under 1%), and by 0.031 eV in rev-vdW-DF2 (3%). In the 38 quickest of 64 cases that were repeated whole, r²SCAN+rVV10's values differed by a median 0.013 eV (1%). But three of those searches ended with another path or site, and had values up to fourfold, or 1.5 eV, apart. RPBE has no dispersion term, so can put a state that dispersion binds, as it does a large adsorbed molecule, far too high. The methods' agreement is therefore also counted without it. A value “on a cluster” is a hybrid's on the slab, corrected to the named method on a cluster that is cut from it, and so isn't independent of that hybrid's."}, {"for": ["hydroxylated monoclinic HfO₂(-111), with 2.3 terminal OH and 2.3 bridging OH per nm²", "hydroxylated α-Al₂O₃(0001), with 15.3 bridging OH per nm²"], "about": "Plane-wave PAW DFT on slabs in VASP 6.6.1, with no zero-point terms. A learned potential proposed the structures, r²SCAN+rVV10 converged them, and any other method is a single point on those. This sort of step missed our check against measurements. Against 4 measured apparent activation energies, of silanes with silica's OH and of water with Al–CH₃, with zero-point terms added, r²SCAN+rVV10 was off by 0.27 eV on average (31% of their mean size), and too low in 2. On the same structures the error was 0.26 eV (30%) in HSE06-D3(BJ), 0.28 eV (33%) in rev-vdW-DF2, 0.48 eV (56%) in RPBE. Of 5 differences over 0.3 eV between those cases, r²SCAN+rVV10 had the right sign in 3, and was off by 0.45 eV (55%) on average. One reference was measured in supercritical CO₂, and one is our slope through two measured rates. No barrier of a metal precursor, or on a nitride, was checked. As a rough test of energies, one molecule's ligand exchanges in r²SCAN+rVV10 released this share of a whole cycle's measured heat, which includes the film's condensation: 72% for Al₂O₃. These checks, and any counts of repeated searches, are from calculations in our DFT code, another code. On our DFT code's structures for 81 cases, VASP's barriers and energies differed from that code's by a mean 0.016 eV in r²SCAN+rVV10 (1.4% of their mean size), by 0.009 eV or less in HSE06-D3(BJ) and RPBE (under 1%), and by 0.031 eV in rev-vdW-DF2 (3%). In the 38 quickest of 64 cases that were repeated whole, r²SCAN+rVV10's values differed by a median 0.013 eV (1%). But three of those searches ended with another path or site, and had values up to fourfold, or 1.5 eV, apart. RPBE has no dispersion term, so can put a state that dispersion binds, as it does a large adsorbed molecule, far too high. The methods' agreement is therefore also counted without it."}, {"for": ["α-cristobalite SiO₂(101) with 4.9 single silanols per nm²", "β-Si₃N₄(0001) with 6.0 NH₂ and 6.0 NH per nm²"], "about": "Plane-wave PAW DFT on slabs in VASP 6.6.1, with no zero-point terms. A learned potential proposed the structures, r²SCAN+rVV10 converged them, and any other method is a single point on those. This sort of step missed our check against measurements. Against 4 measured apparent activation energies, of silanes with silica's OH and of water with Al–CH₃, with zero-point terms added, r²SCAN+rVV10 was off by 0.27 eV on average (31% of their mean size), and too low in 2. On the same structures the error was 0.26 eV (30%) in HSE06-D3(BJ), 0.28 eV (33%) in rev-vdW-DF2, 0.48 eV (56%) in RPBE. Of 5 differences over 0.3 eV between those cases, r²SCAN+rVV10 had the right sign in 3, and was off by 0.45 eV (55%) on average. One reference was measured in supercritical CO₂, and one is our slope through two measured rates. No barrier of a metal precursor, or on a nitride, was checked. As a rough test of energies, one molecule's ligand exchanges in r²SCAN+rVV10 released this share of a whole cycle's measured heat, which includes the film's condensation: 72% for Al₂O₃. These checks, and any counts of repeated searches, are from calculations in our DFT code, another code. On our DFT code's structures for 81 cases, VASP's barriers and energies differed from that code's by a mean 0.016 eV in r²SCAN+rVV10 (1.4% of their mean size), by 0.009 eV or less in HSE06-D3(BJ) and RPBE (under 1%), and by 0.031 eV in rev-vdW-DF2 (3%). In the 38 quickest of 64 cases that were repeated whole, r²SCAN+rVV10's values differed by a median 0.013 eV (1%). But three of those searches ended with another path or site, and had values up to fourfold, or 1.5 eV, apart. RPBE has no dispersion term, so can put a state that dispersion binds, as it does a large adsorbed molecule, far too high. The methods' agreement is therefore also counted without it. A value “on a cluster” is a hybrid's on the slab, corrected to the named method on a cluster that is cut from it, and so isn't independent of that hybrid's."}], "members": [{"member": "Si(100)-(2×1), with one H on each dimer atom", "note": "Its own record lists a doubt.", "r²SCAN+rVV10": 1.87, "CCSD(T) on a cluster": 2.31, "HSE06-D3(BJ)": 1.97, "rev-vdW-DF2": 1.62, "RPBE": 2.17, "ωB97M-V on a cluster": 2.39}, {"member": "hydroxylated monoclinic HfO₂(-111), with 2.3 terminal OH and 2.3 bridging OH per nm²", "note": "Its own record lists a doubt.", "r²SCAN+rVV10": 1.09, "HSE06-D3(BJ)": 1.11, "rev-vdW-DF2": 0.94, "RPBE": 1.07}, {"member": "hydroxylated α-Al₂O₃(0001), with 15.3 bridging OH per nm²", "r²SCAN+rVV10": 0.72, "HSE06-D3(BJ)": 0.8, "rev-vdW-DF2": 0.6, "RPBE": 1.09}, {"member": "α-cristobalite SiO₂(101) with 4.9 single silanols per nm²", "r²SCAN+rVV10": 1.19, "CCSD(T) on a cluster": 1.38, "HSE06-D3(BJ)": 1.24, "rev-vdW-DF2": 1.16, "RPBE": 1.57, "ωB97M-V on a cluster": 1.24}, {"member": "β-Si₃N₄(0001) with 6.0 NH₂ and 6.0 NH per nm²", "r²SCAN+rVV10": 0.67, "CCSD(T) on a cluster": 0.65, "HSE06-D3(BJ)": 0.6, "rev-vdW-DF2": 0.71, "RPBE": 1.18, "ωB97M-V on a cluster": 0.68}], "agreement": {"margin": 0.03, "all methods but CCSD(T) on a cluster and RPBE and ωB97M-V on a cluster": {"on_each_member's_sign": {"agree": 5, "disagree": 0}, "on_each_pair's_order": {"agree": 9, "disagree": 1}}, "all methods": {"on_each_member's_sign": {"agree": 5, "disagree": 0}, "on_each_pair's_order": {"agree": 7, "disagree": 2, "too_close_to_tell": 1}}, "HSE06-D3(BJ) against r²SCAN+rVV10": {"on_each_member's_sign": {"agree": 5, "disagree": 0}, "on_each_pair's_order": {"agree": 10, "disagree": 0}, "mean_difference": 0.036, "mean_absolute_difference_as_percent_of_the_mean_size": 5.8, "mean_absolute_difference_in_changes_between_members_as_percent_of_their_mean_size": 13.9}, "rev-vdW-DF2 against r²SCAN+rVV10": {"on_each_member's_sign": {"agree": 5, "disagree": 0}, "on_each_pair's_order": {"agree": 9, "disagree": 1}, "mean_difference": -0.102, "mean_absolute_difference_as_percent_of_the_mean_size": 10.6, "mean_absolute_difference_in_changes_between_members_as_percent_of_their_mean_size": 24.4}, "RPBE against r²SCAN+rVV10": {"on_each_member's_sign": {"agree": 5, "disagree": 0}, "on_each_pair's_order": {"agree": 7, "disagree": 2, "too_close_to_tell": 1}, "mean_difference": 0.308, "mean_absolute_difference_as_percent_of_the_mean_size": 28.5, "mean_absolute_difference_in_changes_between_members_as_percent_of_their_mean_size": 39.7}, "CCSD(T) on a cluster against r²SCAN+rVV10": {"on_each_member's_sign": {"agree": 3, "disagree": 0}, "on_each_pair's_order": {"agree": 3, "disagree": 0}, "mean_difference": 0.203, "mean_absolute_difference_as_percent_of_the_mean_size": 17.4, "mean_absolute_difference_in_changes_between_members_as_percent_of_their_mean_size": 38.3}, "ωB97M-V on a cluster against r²SCAN+rVV10": {"on_each_member's_sign": {"agree": 3, "disagree": 0}, "on_each_pair's_order": {"agree": 3, "disagree": 0}, "mean_difference": 0.193, "mean_absolute_difference_as_percent_of_the_mean_size": 15.5, "mean_absolute_difference_in_changes_between_members_as_percent_of_their_mean_size": 42.5}}}, {"quantity": "the saddle's energy from the gas, in eV", "methods_and_checks": [{"for": ["Si(100)-(2×1), with one H on each dimer atom"], "about": "Plane-wave PAW DFT on slabs in VASP 6.6.1, with no zero-point terms. A learned potential proposed the structures, r²SCAN+rVV10 converged them, and any other method is a single point on those. This sort of step hasn't been checked against measurements. Where 17 of our saddles' energies from the gas were set against experiments, mostly for small molecules on silicon and metals, r²SCAN+rVV10 was off by 0.38 eV on average (70% of their mean size), and too low in 16. On the same structures the error was 0.30 eV (55%) in rev-vdW-DF2, 0.28 eV (51%) in RPBE. These checks, and any counts of repeated searches, are from calculations in our DFT code, another code. On our DFT code's structures for 81 cases, VASP's barriers and energies differed from that code's by a mean 0.016 eV in r²SCAN+rVV10 (1.4% of their mean size), by 0.009 eV or less in HSE06-D3(BJ) and RPBE (under 1%), and by 0.031 eV in rev-vdW-DF2 (3%). In the 38 quickest of 64 cases that were repeated whole, r²SCAN+rVV10's values differed by a median 0.013 eV (1%). But three of those searches ended with another path or site, and had values up to fourfold, or 1.5 eV, apart. RPBE has no dispersion term, so can put a state that dispersion binds, as it does a large adsorbed molecule, far too high. The methods' agreement is therefore also counted without it. A value “on a cluster” is a hybrid's on the slab, corrected to the named method on a cluster that is cut from it, and so isn't independent of that hybrid's."}, {"for": ["hydroxylated monoclinic HfO₂(-111), with 2.3 terminal OH and 2.3 bridging OH per nm²", "hydroxylated α-Al₂O₃(0001), with 15.3 bridging OH per nm²"], "about": "Plane-wave PAW DFT on slabs in VASP 6.6.1, with no zero-point terms. A learned potential proposed the structures, r²SCAN+rVV10 converged them, and any other method is a single point on those. This sort of step missed our check against measurements. Against 4 measured apparent activation energies, of silanes with silica's OH and of water with Al–CH₃, with zero-point terms added, r²SCAN+rVV10 was off by 0.27 eV on average (31% of their mean size), and too low in 2. On the same structures the error was 0.26 eV (30%) in HSE06-D3(BJ), 0.28 eV (33%) in rev-vdW-DF2, 0.48 eV (56%) in RPBE. Of 5 differences over 0.3 eV between those cases, r²SCAN+rVV10 had the right sign in 3, and was off by 0.45 eV (55%) on average. One reference was measured in supercritical CO₂, and one is our slope through two measured rates. No barrier of a metal precursor, or on a nitride, was checked. As a rough test of energies, one molecule's ligand exchanges in r²SCAN+rVV10 released this share of a whole cycle's measured heat, which includes the film's condensation: 72% for Al₂O₃. These checks, and any counts of repeated searches, are from calculations in our DFT code, another code. On our DFT code's structures for 81 cases, VASP's barriers and energies differed from that code's by a mean 0.016 eV in r²SCAN+rVV10 (1.4% of their mean size), by 0.009 eV or less in HSE06-D3(BJ) and RPBE (under 1%), and by 0.031 eV in rev-vdW-DF2 (3%). In the 38 quickest of 64 cases that were repeated whole, r²SCAN+rVV10's values differed by a median 0.013 eV (1%). But three of those searches ended with another path or site, and had values up to fourfold, or 1.5 eV, apart. RPBE has no dispersion term, so can put a state that dispersion binds, as it does a large adsorbed molecule, far too high. The methods' agreement is therefore also counted without it."}, {"for": ["α-cristobalite SiO₂(101) with 4.9 single silanols per nm²", "β-Si₃N₄(0001) with 6.0 NH₂ and 6.0 NH per nm²"], "about": "Plane-wave PAW DFT on slabs in VASP 6.6.1, with no zero-point terms. A learned potential proposed the structures, r²SCAN+rVV10 converged them, and any other method is a single point on those. This sort of step missed our check against measurements. Against 4 measured apparent activation energies, of silanes with silica's OH and of water with Al–CH₃, with zero-point terms added, r²SCAN+rVV10 was off by 0.27 eV on average (31% of their mean size), and too low in 2. On the same structures the error was 0.26 eV (30%) in HSE06-D3(BJ), 0.28 eV (33%) in rev-vdW-DF2, 0.48 eV (56%) in RPBE. Of 5 differences over 0.3 eV between those cases, r²SCAN+rVV10 had the right sign in 3, and was off by 0.45 eV (55%) on average. One reference was measured in supercritical CO₂, and one is our slope through two measured rates. No barrier of a metal precursor, or on a nitride, was checked. As a rough test of energies, one molecule's ligand exchanges in r²SCAN+rVV10 released this share of a whole cycle's measured heat, which includes the film's condensation: 72% for Al₂O₃. These checks, and any counts of repeated searches, are from calculations in our DFT code, another code. On our DFT code's structures for 81 cases, VASP's barriers and energies differed from that code's by a mean 0.016 eV in r²SCAN+rVV10 (1.4% of their mean size), by 0.009 eV or less in HSE06-D3(BJ) and RPBE (under 1%), and by 0.031 eV in rev-vdW-DF2 (3%). In the 38 quickest of 64 cases that were repeated whole, r²SCAN+rVV10's values differed by a median 0.013 eV (1%). But three of those searches ended with another path or site, and had values up to fourfold, or 1.5 eV, apart. RPBE has no dispersion term, so can put a state that dispersion binds, as it does a large adsorbed molecule, far too high. The methods' agreement is therefore also counted without it. A value “on a cluster” is a hybrid's on the slab, corrected to the named method on a cluster that is cut from it, and so isn't independent of that hybrid's."}], "members": [{"member": "Si(100)-(2×1), with one H on each dimer atom", "note": "Its own record lists a doubt.", "r²SCAN+rVV10": 1.54, "CCSD(T) on a cluster": 1.92, "HSE06-D3(BJ)": 1.53, "rev-vdW-DF2": 1.3, "RPBE": 2.17, "ωB97M-V on a cluster": 1.98}, {"member": "hydroxylated monoclinic HfO₂(-111), with 2.3 terminal OH and 2.3 bridging OH per nm²", "note": "Only a part of the step has a saddle."}, {"member": "hydroxylated α-Al₂O₃(0001), with 15.3 bridging OH per nm²", "r²SCAN+rVV10": 0.13, "HSE06-D3(BJ)": 0.11, "rev-vdW-DF2": -0.01, "RPBE": 1.09}, {"member": "α-cristobalite SiO₂(101) with 4.9 single silanols per nm²", "r²SCAN+rVV10": 0.73, "CCSD(T) on a cluster": 0.86, "HSE06-D3(BJ)": 0.7, "rev-vdW-DF2": 0.73, "RPBE": 1.57, "ωB97M-V on a cluster": 0.71}, {"member": "β-Si₃N₄(0001) with 6.0 NH₂ and 6.0 NH per nm²", "r²SCAN+rVV10": -0.15, "CCSD(T) on a cluster": -0.18, "HSE06-D3(BJ)": -0.26, "rev-vdW-DF2": -0.06, "RPBE": 1.18, "ωB97M-V on a cluster": -0.15}], "agreement": {"margin": 0.03, "all methods but CCSD(T) on a cluster and RPBE and ωB97M-V on a cluster": {"on_each_member's_sign": {"agree": 3, "disagree": 0, "too_close_to_tell": 1}, "on_each_pair's_order": {"agree": 6, "disagree": 0}}, "all methods": {"on_each_member's_sign": {"agree": 2, "disagree": 1, "too_close_to_tell": 1}, "on_each_pair's_order": {"agree": 5, "disagree": 1}}, "HSE06-D3(BJ) against r²SCAN+rVV10": {"on_each_member's_sign": {"agree": 4, "disagree": 0}, "on_each_pair's_order": {"agree": 6, "disagree": 0}, "mean_difference": -0.0425, "mean_absolute_difference_as_percent_of_the_mean_size": 6.7, "mean_absolute_difference_in_changes_between_members_as_percent_of_their_mean_size": 5.5}, "rev-vdW-DF2 against r²SCAN+rVV10": {"on_each_member's_sign": {"agree": 3, "disagree": 0, "too_close_to_tell": 1}, "on_each_pair's_order": {"agree": 6, "disagree": 0}, "mean_difference": -0.0725, "mean_absolute_difference_as_percent_of_the_mean_size": 18.4, "mean_absolute_difference_in_changes_between_members_as_percent_of_their_mean_size": 19.9}, "RPBE against r²SCAN+rVV10": {"on_each_member's_sign": {"agree": 3, "disagree": 1}, "on_each_pair's_order": {"agree": 5, "disagree": 1}, "mean_difference": 0.94, "mean_absolute_difference_as_percent_of_the_mean_size": 147.5, "mean_absolute_difference_in_changes_between_members_as_percent_of_their_mean_size": 39.2}, "CCSD(T) on a cluster against r²SCAN+rVV10": {"on_each_member's_sign": {"agree": 3, "disagree": 0}, "on_each_pair's_order": {"agree": 3, "disagree": 0}, "mean_difference": 0.16, "mean_absolute_difference_as_percent_of_the_mean_size": 22.3, "mean_absolute_difference_in_changes_between_members_as_percent_of_their_mean_size": 24.3}, "ωB97M-V on a cluster against r²SCAN+rVV10": {"on_each_member's_sign": {"agree": 3, "disagree": 0}, "on_each_pair's_order": {"agree": 3, "disagree": 0}, "mean_difference": 0.14, "mean_absolute_difference_as_percent_of_the_mean_size": 19.0, "mean_absolute_difference_in_changes_between_members_as_percent_of_their_mean_size": 27.2}}}, {"quantity": "the adsorption energy, in eV", "methods_and_checks": [{"for": ["Si(100)-(2×1), with one H on each dimer atom"], "about": "Plane-wave PAW DFT on slabs in VASP 6.6.1, with no zero-point terms. A learned potential proposed the structures, r²SCAN+rVV10 converged them, and any other method is a single point on those. This sort of step hasn't been checked against measurements. Where 17 of our saddles' energies from the gas were set against experiments, mostly for small molecules on silicon and metals, r²SCAN+rVV10 was off by 0.38 eV on average (70% of their mean size), and too low in 16. On the same structures the error was 0.30 eV (55%) in rev-vdW-DF2, 0.28 eV (51%) in RPBE. These checks, and any counts of repeated searches, are from calculations in our DFT code, another code. On our DFT code's structures for 81 cases, VASP's barriers and energies differed from that code's by a mean 0.016 eV in r²SCAN+rVV10 (1.4% of their mean size), by 0.009 eV or less in HSE06-D3(BJ) and RPBE (under 1%), and by 0.031 eV in rev-vdW-DF2 (3%). In the 38 quickest of 64 cases that were repeated whole, r²SCAN+rVV10's values differed by a median 0.013 eV (1%). But three of those searches ended with another path or site, and had values up to fourfold, or 1.5 eV, apart. RPBE has no dispersion term, so can put a state that dispersion binds, as it does a large adsorbed molecule, far too high. The methods' agreement is therefore also counted without it. A value “on a cluster” is a hybrid's on the slab, corrected to the named method on a cluster that is cut from it, and so isn't independent of that hybrid's."}, {"for": ["hydroxylated monoclinic HfO₂(-111), with 2.3 terminal OH and 2.3 bridging OH per nm²", "hydroxylated α-Al₂O₃(0001), with 15.3 bridging OH per nm²"], "about": "Plane-wave PAW DFT on slabs in VASP 6.6.1, with no zero-point terms. A learned potential proposed the structures, r²SCAN+rVV10 converged them, and any other method is a single point on those. This sort of step missed our check against measurements. Against 4 measured apparent activation energies, of silanes with silica's OH and of water with Al–CH₃, with zero-point terms added, r²SCAN+rVV10 was off by 0.27 eV on average (31% of their mean size), and too low in 2. On the same structures the error was 0.26 eV (30%) in HSE06-D3(BJ), 0.28 eV (33%) in rev-vdW-DF2, 0.48 eV (56%) in RPBE. Of 5 differences over 0.3 eV between those cases, r²SCAN+rVV10 had the right sign in 3, and was off by 0.45 eV (55%) on average. One reference was measured in supercritical CO₂, and one is our slope through two measured rates. No barrier of a metal precursor, or on a nitride, was checked. As a rough test of energies, one molecule's ligand exchanges in r²SCAN+rVV10 released this share of a whole cycle's measured heat, which includes the film's condensation: 72% for Al₂O₃. These checks, and any counts of repeated searches, are from calculations in our DFT code, another code. On our DFT code's structures for 81 cases, VASP's barriers and energies differed from that code's by a mean 0.016 eV in r²SCAN+rVV10 (1.4% of their mean size), by 0.009 eV or less in HSE06-D3(BJ) and RPBE (under 1%), and by 0.031 eV in rev-vdW-DF2 (3%). In the 38 quickest of 64 cases that were repeated whole, r²SCAN+rVV10's values differed by a median 0.013 eV (1%). But three of those searches ended with another path or site, and had values up to fourfold, or 1.5 eV, apart. RPBE has no dispersion term, so can put a state that dispersion binds, as it does a large adsorbed molecule, far too high. The methods' agreement is therefore also counted without it."}, {"for": ["α-cristobalite SiO₂(101) with 4.9 single silanols per nm²", "β-Si₃N₄(0001) with 6.0 NH₂ and 6.0 NH per nm²"], "about": "Plane-wave PAW DFT on slabs in VASP 6.6.1, with no zero-point terms. A learned potential proposed the structures, r²SCAN+rVV10 converged them, and any other method is a single point on those. This sort of step missed our check against measurements. Against 4 measured apparent activation energies, of silanes with silica's OH and of water with Al–CH₃, with zero-point terms added, r²SCAN+rVV10 was off by 0.27 eV on average (31% of their mean size), and too low in 2. On the same structures the error was 0.26 eV (30%) in HSE06-D3(BJ), 0.28 eV (33%) in rev-vdW-DF2, 0.48 eV (56%) in RPBE. Of 5 differences over 0.3 eV between those cases, r²SCAN+rVV10 had the right sign in 3, and was off by 0.45 eV (55%) on average. One reference was measured in supercritical CO₂, and one is our slope through two measured rates. No barrier of a metal precursor, or on a nitride, was checked. As a rough test of energies, one molecule's ligand exchanges in r²SCAN+rVV10 released this share of a whole cycle's measured heat, which includes the film's condensation: 72% for Al₂O₃. These checks, and any counts of repeated searches, are from calculations in our DFT code, another code. On our DFT code's structures for 81 cases, VASP's barriers and energies differed from that code's by a mean 0.016 eV in r²SCAN+rVV10 (1.4% of their mean size), by 0.009 eV or less in HSE06-D3(BJ) and RPBE (under 1%), and by 0.031 eV in rev-vdW-DF2 (3%). In the 38 quickest of 64 cases that were repeated whole, r²SCAN+rVV10's values differed by a median 0.013 eV (1%). But three of those searches ended with another path or site, and had values up to fourfold, or 1.5 eV, apart. RPBE has no dispersion term, so can put a state that dispersion binds, as it does a large adsorbed molecule, far too high. The methods' agreement is therefore also counted without it. A value “on a cluster” is a hybrid's on the slab, corrected to the named method on a cluster that is cut from it, and so isn't independent of that hybrid's."}], "members": [{"member": "Si(100)-(2×1), with one H on each dimer atom", "note": "Its own record lists a doubt.", "r²SCAN+rVV10": -0.33, "CCSD(T) on a cluster": -0.39, "HSE06-D3(BJ)": -0.44, "rev-vdW-DF2": -0.33, "RPBE": 0.21, "ωB97M-V on a cluster": -0.4}, {"member": "hydroxylated monoclinic HfO₂(-111), with 2.3 terminal OH and 2.3 bridging OH per nm²", "note": "Its own record lists a doubt.", "r²SCAN+rVV10": -0.93, "HSE06-D3(BJ)": -1.0, "rev-vdW-DF2": -0.81, "RPBE": 0.34}, {"member": "hydroxylated α-Al₂O₃(0001), with 15.3 bridging OH per nm²", "r²SCAN+rVV10": -0.59, "HSE06-D3(BJ)": -0.69, "rev-vdW-DF2": -0.57, "RPBE": 0.21}, {"member": "α-cristobalite SiO₂(101) with 4.9 single silanols per nm²", "r²SCAN+rVV10": -0.46, "CCSD(T) on a cluster": -0.52, "HSE06-D3(BJ)": -0.54, "rev-vdW-DF2": -0.43, "RPBE": 0.2, "ωB97M-V on a cluster": -0.53}, {"member": "β-Si₃N₄(0001) with 6.0 NH₂ and 6.0 NH per nm²", "r²SCAN+rVV10": -0.82, "CCSD(T) on a cluster": -0.83, "HSE06-D3(BJ)": -0.85, "rev-vdW-DF2": -0.76, "RPBE": 0.26, "ωB97M-V on a cluster": -0.82}], "agreement": {"margin": 0.03, "all methods but CCSD(T) on a cluster and RPBE and ωB97M-V on a cluster": {"on_each_member's_sign": {"agree": 5, "disagree": 0}, "on_each_pair's_order": {"agree": 10, "disagree": 0}}, "all methods": {"on_each_member's_sign": {"agree": 0, "disagree": 5}, "on_each_pair's_order": {"agree": 0, "disagree": 7, "too_close_to_tell": 3}}, "HSE06-D3(BJ) against r²SCAN+rVV10": {"on_each_member's_sign": {"agree": 5, "disagree": 0}, "on_each_pair's_order": {"agree": 10, "disagree": 0}, "mean_difference": -0.078, "mean_absolute_difference_as_percent_of_the_mean_size": 12.5, "mean_absolute_difference_in_changes_between_members_as_percent_of_their_mean_size": 12.2}, "rev-vdW-DF2 against r²SCAN+rVV10": {"on_each_member's_sign": {"agree": 5, "disagree": 0}, "on_each_pair's_order": {"agree": 10, "disagree": 0}, "mean_difference": 0.046, "mean_absolute_difference_as_percent_of_the_mean_size": 7.3, "mean_absolute_difference_in_changes_between_members_as_percent_of_their_mean_size": 17.9}, "RPBE against r²SCAN+rVV10": {"on_each_member's_sign": {"agree": 0, "disagree": 5}, "on_each_pair's_order": {"agree": 0, "disagree": 7, "too_close_to_tell": 3}, "mean_difference": 0.87, "mean_absolute_difference_as_percent_of_the_mean_size": 139.0, "mean_absolute_difference_in_changes_between_members_as_percent_of_their_mean_size": 120.5}, "CCSD(T) on a cluster against r²SCAN+rVV10": {"on_each_member's_sign": {"agree": 3, "disagree": 0}, "on_each_pair's_order": {"agree": 3, "disagree": 0}, "mean_difference": -0.0433, "mean_absolute_difference_as_percent_of_the_mean_size": 8.1, "mean_absolute_difference_in_changes_between_members_as_percent_of_their_mean_size": 10.2}, "ωB97M-V on a cluster against r²SCAN+rVV10": {"on_each_member's_sign": {"agree": 3, "disagree": 0}, "on_each_pair's_order": {"agree": 3, "disagree": 0}, "mean_difference": -0.0467, "mean_absolute_difference_as_percent_of_the_mean_size": 8.7, "mean_absolute_difference_in_changes_between_members_as_percent_of_their_mean_size": 14.3}}}, {"quantity": "the reaction energy, in eV", "methods_and_checks": [{"for": ["Si(100)-(2×1), with one H on each dimer atom"], "about": "Plane-wave PAW DFT on slabs in VASP 6.6.1, with no zero-point terms. A learned potential proposed the structures, r²SCAN+rVV10 converged them, and any other method is a single point on those. This sort of step hasn't been checked against measurements. Where 17 of our saddles' energies from the gas were set against experiments, mostly for small molecules on silicon and metals, r²SCAN+rVV10 was off by 0.38 eV on average (70% of their mean size), and too low in 16. On the same structures the error was 0.30 eV (55%) in rev-vdW-DF2, 0.28 eV (51%) in RPBE. These checks, and any counts of repeated searches, are from calculations in our DFT code, another code. On our DFT code's structures for 81 cases, VASP's barriers and energies differed from that code's by a mean 0.016 eV in r²SCAN+rVV10 (1.4% of their mean size), by 0.009 eV or less in HSE06-D3(BJ) and RPBE (under 1%), and by 0.031 eV in rev-vdW-DF2 (3%). In the 38 quickest of 64 cases that were repeated whole, r²SCAN+rVV10's values differed by a median 0.013 eV (1%). But three of those searches ended with another path or site, and had values up to fourfold, or 1.5 eV, apart. RPBE has no dispersion term, so can put a state that dispersion binds, as it does a large adsorbed molecule, far too high. The methods' agreement is therefore also counted without it. A value “on a cluster” is a hybrid's on the slab, corrected to the named method on a cluster that is cut from it, and so isn't independent of that hybrid's."}, {"for": ["hydroxylated monoclinic HfO₂(-111), with 2.3 terminal OH and 2.3 bridging OH per nm²", "hydroxylated α-Al₂O₃(0001), with 15.3 bridging OH per nm²"], "about": "Plane-wave PAW DFT on slabs in VASP 6.6.1, with no zero-point terms. A learned potential proposed the structures, r²SCAN+rVV10 converged them, and any other method is a single point on those. This sort of step missed our check against measurements. Against 4 measured apparent activation energies, of silanes with silica's OH and of water with Al–CH₃, with zero-point terms added, r²SCAN+rVV10 was off by 0.27 eV on average (31% of their mean size), and too low in 2. On the same structures the error was 0.26 eV (30%) in HSE06-D3(BJ), 0.28 eV (33%) in rev-vdW-DF2, 0.48 eV (56%) in RPBE. Of 5 differences over 0.3 eV between those cases, r²SCAN+rVV10 had the right sign in 3, and was off by 0.45 eV (55%) on average. One reference was measured in supercritical CO₂, and one is our slope through two measured rates. No barrier of a metal precursor, or on a nitride, was checked. As a rough test of energies, one molecule's ligand exchanges in r²SCAN+rVV10 released this share of a whole cycle's measured heat, which includes the film's condensation: 72% for Al₂O₃. These checks, and any counts of repeated searches, are from calculations in our DFT code, another code. On our DFT code's structures for 81 cases, VASP's barriers and energies differed from that code's by a mean 0.016 eV in r²SCAN+rVV10 (1.4% of their mean size), by 0.009 eV or less in HSE06-D3(BJ) and RPBE (under 1%), and by 0.031 eV in rev-vdW-DF2 (3%). In the 38 quickest of 64 cases that were repeated whole, r²SCAN+rVV10's values differed by a median 0.013 eV (1%). But three of those searches ended with another path or site, and had values up to fourfold, or 1.5 eV, apart. RPBE has no dispersion term, so can put a state that dispersion binds, as it does a large adsorbed molecule, far too high. The methods' agreement is therefore also counted without it."}, {"for": ["α-cristobalite SiO₂(101) with 4.9 single silanols per nm²", "β-Si₃N₄(0001) with 6.0 NH₂ and 6.0 NH per nm²"], "about": "Plane-wave PAW DFT on slabs in VASP 6.6.1, with no zero-point terms. A learned potential proposed the structures, r²SCAN+rVV10 converged them, and any other method is a single point on those. This sort of step missed our check against measurements. Against 4 measured apparent activation energies, of silanes with silica's OH and of water with Al–CH₃, with zero-point terms added, r²SCAN+rVV10 was off by 0.27 eV on average (31% of their mean size), and too low in 2. On the same structures the error was 0.26 eV (30%) in HSE06-D3(BJ), 0.28 eV (33%) in rev-vdW-DF2, 0.48 eV (56%) in RPBE. Of 5 differences over 0.3 eV between those cases, r²SCAN+rVV10 had the right sign in 3, and was off by 0.45 eV (55%) on average. One reference was measured in supercritical CO₂, and one is our slope through two measured rates. No barrier of a metal precursor, or on a nitride, was checked. As a rough test of energies, one molecule's ligand exchanges in r²SCAN+rVV10 released this share of a whole cycle's measured heat, which includes the film's condensation: 72% for Al₂O₃. These checks, and any counts of repeated searches, are from calculations in our DFT code, another code. On our DFT code's structures for 81 cases, VASP's barriers and energies differed from that code's by a mean 0.016 eV in r²SCAN+rVV10 (1.4% of their mean size), by 0.009 eV or less in HSE06-D3(BJ) and RPBE (under 1%), and by 0.031 eV in rev-vdW-DF2 (3%). In the 38 quickest of 64 cases that were repeated whole, r²SCAN+rVV10's values differed by a median 0.013 eV (1%). But three of those searches ended with another path or site, and had values up to fourfold, or 1.5 eV, apart. RPBE has no dispersion term, so can put a state that dispersion binds, as it does a large adsorbed molecule, far too high. The methods' agreement is therefore also counted without it. A value “on a cluster” is a hybrid's on the slab, corrected to the named method on a cluster that is cut from it, and so isn't independent of that hybrid's."}], "members": [{"member": "Si(100)-(2×1), with one H on each dimer atom", "note": "Its own record lists a doubt.", "r²SCAN+rVV10": -0.14, "CCSD(T) on a cluster": -0.33, "HSE06-D3(BJ)": -0.36, "rev-vdW-DF2": -0.16, "RPBE": 0.3, "ωB97M-V on a cluster": -0.25}, {"member": "hydroxylated monoclinic HfO₂(-111), with 2.3 terminal OH and 2.3 bridging OH per nm²", "note": "Its own record lists a doubt.", "r²SCAN+rVV10": -1.37, "HSE06-D3(BJ)": -1.42, "rev-vdW-DF2": -1.18, "RPBE": -0.35}, {"member": "hydroxylated α-Al₂O₃(0001), with 15.3 bridging OH per nm²", "r²SCAN+rVV10": -0.61, "HSE06-D3(BJ)": -0.74, "rev-vdW-DF2": -0.55, "RPBE": 0.12}, {"member": "α-cristobalite SiO₂(101) with 4.9 single silanols per nm²", "r²SCAN+rVV10": -0.32, "HSE06-D3(BJ)": -0.41, "rev-vdW-DF2": -0.25, "RPBE": 0.09}, {"member": "β-Si₃N₄(0001) with 6.0 NH₂ and 6.0 NH per nm²", "r²SCAN+rVV10": -0.51, "CCSD(T) on a cluster": -0.71, "HSE06-D3(BJ)": -0.65, "rev-vdW-DF2": -0.45, "RPBE": 0.0, "ωB97M-V on a cluster": -0.67}], "agreement": {"margin": 0.03, "all methods but CCSD(T) on a cluster and RPBE and ωB97M-V on a cluster": {"on_each_member's_sign": {"agree": 5, "disagree": 0}, "on_each_pair's_order": {"agree": 10, "disagree": 0}}, "all methods": {"on_each_member's_sign": {"agree": 1, "disagree": 3, "too_close_to_tell": 1}, "on_each_pair's_order": {"agree": 8, "disagree": 1, "too_close_to_tell": 1}}, "HSE06-D3(BJ) against r²SCAN+rVV10": {"on_each_member's_sign": {"agree": 5, "disagree": 0}, "on_each_pair's_order": {"agree": 10, "disagree": 0}, "mean_difference": -0.126, "mean_absolute_difference_as_percent_of_the_mean_size": 21.4, "mean_absolute_difference_in_changes_between_members_as_percent_of_their_mean_size": 14.2}, "rev-vdW-DF2 against r²SCAN+rVV10": {"on_each_member's_sign": {"agree": 5, "disagree": 0}, "on_each_pair's_order": {"agree": 10, "disagree": 0}, "mean_difference": 0.072, "mean_absolute_difference_as_percent_of_the_mean_size": 13.6, "mean_absolute_difference_in_changes_between_members_as_percent_of_their_mean_size": 15.6}, "RPBE against r²SCAN+rVV10": {"on_each_member's_sign": {"agree": 1, "disagree": 3, "too_close_to_tell": 1}, "on_each_pair's_order": {"agree": 8, "disagree": 1, "too_close_to_tell": 1}, "mean_difference": 0.622, "mean_absolute_difference_as_percent_of_the_mean_size": 105.4, "mean_absolute_difference_in_changes_between_members_as_percent_of_their_mean_size": 54.9}, "CCSD(T) on a cluster against r²SCAN+rVV10": {"on_each_member's_sign": {"agree": 2, "disagree": 0}, "on_each_pair's_order": {"agree": 1, "disagree": 0}, "mean_difference": -0.195, "mean_absolute_difference_as_percent_of_the_mean_size": 60.0, "mean_absolute_difference_in_changes_between_members_as_percent_of_their_mean_size": 2.7}, "ωB97M-V on a cluster against r²SCAN+rVV10": {"on_each_member's_sign": {"agree": 2, "disagree": 0}, "on_each_pair's_order": {"agree": 1, "disagree": 0}, "mean_difference": -0.135, "mean_absolute_difference_as_percent_of_the_mean_size": 41.5, "mean_absolute_difference_in_changes_between_members_as_percent_of_their_mean_size": 13.5}}}]}